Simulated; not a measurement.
{"formula": "Ti2RuS4", "space_group": "C2/m", "property": "Mössbauer parameters", "of": {"nucleus": "99Ru"}, "method": {"name": "r²SCAN", "program": "dft", "known_error": "In our tests its isomer shifts missed 11 measured ones by 0.06 mm/s on average, of a range of 1.9."}, "notes": ["The parameters are for atoms at rest. Velocities are for the γ ray of 89.4 keV. The coupling is eQVzz, for the excited level's tabulated quadrupole moment Q of +231 mb (Stone, IAEA, INDC(NDS)-0833, 2021).", "The isomer shift is against Ru metal, from the density at the nucleus by a straight line that is fitted to the measured shifts of 11 sites. Four of those are complex ions, which we calculated in salts of our own choice. We haven't compared this nucleus's calculated couplings with measured ones."], "structure": {"cell": {"a": 12.64, "b": 3.449, "c": 5.873, "beta": 117.05}, "sites": [["Ti", "4i", 0.2565, 0, 0.2684], ["Ru", "2a", 0, 0, 0], ["S", "4i", 0.1173, 0, 0.4519], ["S", "4i", 0.3764, 0, 0.0382]], "relaxed_in": "r²SCAN", "starting_structure": "a calculated one from the Open Quantum Materials Database"}, "values": {"sites": {"Ru": {"isomer_shift_mm_per_s": -0.66, "quadrupole_coupling_mm_per_s": 0.33, "Vzz_1e21_V_per_m2": 4.31, "asymmetry": 0.39, "Vzz_axis": "at 62° to its shortest bond (to S)"}}}, "ground_state": {"method": "r²SCAN", "program": "dft", "energy_above_hull_meV_per_atom": 38, "magnetic_order": "none"}, "notes_on_the_results": {"notes": ["By Löwdin's projections, Ru's d orbitals hold 7.32 electrons, and dxy + dx²−y² − (dxz + dyz)/2 − dz² is +0.19, with z along the axis of Vzz. These counts move charge from anions to cations, so they compare only between sites with like neighbours, and to about 0.03 electron. A positive imbalance makes Vzz more positive, but uneven p orbitals, which aren't counted, often outweigh it."]}, "run_times": {"this_property": ["r²SCAN single point with electric field gradients, 2 runs (7 atoms): 11 s (1,728 k-points) and 23 s (3,645 k-points) on 16 vCPUs (AMD EPYC).", "r²SCAN single point (7 atoms, 972 k-points): 10 s on 16 vCPUs (AMD EPYC).", "Together these used 12 vCPU-minutes."]}}